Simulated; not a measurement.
{"formula": "InAl(BO3)2", "space_group": "R-3", "property": "Seebeck coefficient against doping and temperature", "of": {"carriers": "electrons"}, "method": {"name": "Boltzmann equation at a constant relaxation time, on HSE06's bands with spin–orbit coupling, as our own script fitted them to its levels and r²SCAN's", "program": "The DFT code and BoltzTraP2 26.3.1", "known_error": "In our only tests with gaps over 1 eV in r²SCAN, on three oxides and TiCoSb, whose gaps reach 2.2 eV, it fell short of all 14 measured coefficients, typically by a third."}, "notes": ["BoltzTraP2 interpolated the bands from 295 k-points that symmetry leaves distinct, and misses further points near the edges by about 2 meV.", "Each mass is that of one parabolic band with as many electrons and the same conductivity or Seebeck coefficient.", "The values without an axis are for grains of all orientations side by side.", "While one sign of carrier conducts, the coefficient depends on how the relaxation time changes with energy, and not on its length. The second set of values has scattering in proportion to the density of states, which in doped crystals missed measurements by more, nearly always falling short, and sometimes had the wrong sign.", "The highest power factor is sought among the dopings of 10¹⁷ to 10²¹ per cm³ that give the coefficient the carriers' own sign, and leave the Fermi level within 0.5 eV of the gap.", "Doping only moves the Fermi level in the static crystal's bands, which is crude at 10²¹ per cm³. Phonon drag and polarons are left out, and whether the crystal can be so doped or so heated isn't calculated.", "The remaining notes are on the crystal's structure and ground state.", "The gap in r²SCAN is typically 20 to 30% too narrow, by our tests."], "values": {"net_doping_per_cm3": [1e+18, 1e+19, 1e+20, 1e+21], "seebeck_coefficient_microvolt_per_K": {"300 K": [-434, -241, -85, -21], "600 K": [-525, -329, -149, -41], "900 K": [-580, -382, -194, -61]}, "seebeck_coefficient_with_scattering_by_density_of_states_microvolt_per_K": {"300 K": [-383, -195, -55, -6], "600 K": [-474, -278, -106, -13], "900 K": [-526, -329, -145, -21]}, "seebeck_coefficient_by_axis_microvolt_per_K": {"a": {"300 K": [-434, -241, -85, -21], "600 K": [-525, -329, -149, -41], "900 K": [-580, -382, -194, -62]}, "c": {"300 K": [-434, -241, -85, -21], "600 K": [-525, -329, -149, -41], "900 K": [-580, -382, -194, -60]}}, "conductivity_over_relaxation_time_1e18_per_ohm_m_s": {"300 K": [0.044, 0.44, 4.2, 33], "600 K": [0.042, 0.42, 4.1, 32], "900 K": [0.041, 0.4, 3.9, 31]}, "conductivity_over_relaxation_time_by_axis_1e18_per_ohm_m_s": {"a": {"300 K": [0.05, 0.5, 4.8, 37], "600 K": [0.048, 0.48, 4.6, 36], "900 K": [0.046, 0.46, 4.5, 36]}, "c": {"300 K": [0.032, 0.32, 3.1, 24], "600 K": [0.031, 0.31, 3.0, 23], "900 K": [0.029, 0.29, 2.9, 23]}}, "fermi_level_above_the_conduction_band_bottom_eV": {"300 K": [-0.06, 0.0, 0.12, 0.49], "600 K": [-0.19, -0.06, 0.1, 0.48], "900 K": [-0.33, -0.15, 0.06, 0.47]}, "conductivity_mass_in_electron_masses": {"300 K": [0.63, 0.64, 0.67, 0.86], "600 K": [0.66, 0.67, 0.69, 0.88], "900 K": [0.7, 0.7, 0.72, 0.9]}, "seebeck_mass_in_electron_masses": {"300 K": [0.63, 0.63, 0.64, 0.69], "600 K": [0.64, 0.64, 0.65, 0.69], "900 K": [0.65, 0.65, 0.66, 0.69]}, "highest_power_factor_over_relaxation_time_1e10_W_per_m_K2_s": {"300 K": 3.3, "600 K": 9.1, "900 K": 16}, "doping_at_that_power_factor_per_cm3": {"300 K": 4e+19, "600 K": 1e+20, "900 K": 2e+20}, "seebeck_coefficient_at_that_power_factor_microvolt_per_K": {"300 K": -131, "600 K": -136, "900 K": -138}, "gap_of_these_bands_eV": 6.0}, "structure": {"cell": {"a": 4.647, "c": 14.637}, "sites": [["In", "3a", 0, 0, 0], ["Al", "3b", 0, 0, 0.5], ["B", "6c", 0, 0, 0.2421], ["O", "18f", 0.0233, 0.387, 0.9103]], "relaxed_in": "r²SCAN", "starting_structure": "a calculated one, made by putting other elements into a structure from the Materials Project or the Crystallography Open Database and relaxing it with the learned potential PET-OMat"}, "ground_state": {"method": "r²SCAN", "program": "dft", "energy_above_hull_meV_per_atom": 0, "magnetic_order": "none"}, "notes_on_the_results": {"notes": ["The bands are r²SCAN's, corrected by a fit to HSE06's own levels at 62 k-points. Near the edges the fit misses a point that is left out of it by about 2 meV, on average.", "The bands have a gap of 6.00 eV, against a gap of 4.84 eV in r²SCAN with spin–orbit coupling.", "Within 0.3 eV of their bottom, the conduction bands have minima at Γ (one valley)."]}, "run_times": {"this_property": ["r²SCAN+SOC single point with band energies, 5 runs (10 atoms, 100 k-points): from 6 s (bands at 18 k-points) to 13 s (bands at 120 k-points) on 16 vCPUs (Intel Xeon), summing to 50 s.", "r²SCAN+SOC single point with band energies (10 atoms, 100 k-points, bands at 8 k-points): 17 s on 4 vCPUs (Intel Xeon).", "Gaussian-process model of a hybrid's correction to the bands, 3 runs: 1 to 2 s each on 4 vCPUs (AMD EPYC), summing to 5 s.", "HSE06+SOC single point with band energies, 2 runs (10 atoms, 4×4×4 k-mesh, light settings): 43 s (bands at 20 k-points) and 46 s (bands at 28 k-points) on 16 vCPUs (Intel Xeon).", "BoltzTraP2, band interpolation and Boltzmann transport (10 atoms, 6 bands, 295 irreducible k-points): 10 s on 4 vCPUs (AMD EPYC).", "BoltzTraP2, band interpolation and search for valleys (10 atoms, 6 bands, 295 irreducible k-points): 6 s on 4 vCPUs (AMD EPYC).", "Together these used 40 vCPU-minutes."]}}